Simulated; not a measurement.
{"formula": "Ag3F4", "space_group": "P6_3/m", "property": "orbital make-up of the electronic states", "method": {"name": "r²SCAN, with Löwdin's projections of the states", "program": "our DFT code", "known_error": "In our tests on 61 crystals, our DFT code and VASP agreed within 0.05 eV on a centre and 1 point on a share nine times in ten, but another choice of orbitals often changes a share by 10 to 60% of itself, and typically moves a centre by 0.1 eV, or by 0.3 for an early metal's d and 0.7 for a metal's p."}, "notes": ["Our DFT code projects the states on free atoms' orbitals, made orthogonal by Löwdin's method, and our own script averages over energy, so counts and shares are approximate.", "A shell's centre is the mean energy of the middle 80% of its filled states, over all its element's atoms, and its marks are the means around their 10% and 90% points. Its count includes its share of the bonds, so a formally empty shell has one too.", "What a shell has below the lowest energy that is counted, as in the 2s bands of N, O and F, is left out, so its count can be short.", "Energies are from the Fermi level, and states are counted down to −12 eV. A shell may have gaps between its marks, so its centre is a mean and needn't be a level. Weight in a distant band can pull a mark far out, and the centre too.", "Densities of states are of both spins, and are converged to about 5%, except beside narrow peaks and in dips. Those at the Fermi level are averaged over about 0.1 eV, so beside a steep edge they take in its tail.", "The rest of the states lies in shells that aren't named, such as most elements' outer s, or in no orbital, as between the atoms. Most metals' empty p shells aren't projected on, so their neighbours' counts and shares take in part of that weight.", "The remaining notes are on the crystal's structure and ground state.", "Without a U, r²SCAN can turn an insulating oxide or halide with moments into a metal.", "r²SCAN can give a metal moments that are too large, or that the real one lacks, and can choose the wrong order."], "caution": "The crystal's structure or ground state is in some doubt; see the notes after the results.", "values": {"filled_shells": {"Ag 4d": {"electrons_per_atom": 9.7, "centre_eV": -1.96, "lower_mark_eV": -4.4, "upper_mark_eV": -0.8}, "F 2p": {"electrons_per_atom": 5.7, "centre_eV": -4.15, "lower_mark_eV": -5.5, "upper_mark_eV": -1.3}}, "states_at_the_fermi_level_per_eV_per_atom": 0.31, "mean_states_per_eV_per_atom_in_ranges_from_the_fermi_level": {"−1.5 to 0 eV": 1.01, "−0.3 to 0 eV": 0.71, "0 to 0.3 eV": 0.32, "0 to 1.5 eV": 0.097}, "shares_at_the_fermi_level_percent": {"Ag 4d": 67, "F 2p": 31, "the rest": 3}, "states_at_the_fermi_level_per_eV_per_atom_of_its_element": {"Ag 4d": 0.49, "F 2p": 0.17}}, "structure": {"cell": {"a": 7.331, "c": 4.608}, "sites": [["Ag", "6h", 0.0334, 0.3642, 0.25], ["F", "2c", "1/3", "2/3", 0.25], ["F", "6h", 0.3361, 0.2719, 0.25]], "relaxed_in": "r²SCAN", "starting_structure": "a calculated one from the Open Quantum Materials Database"}, "ground_state": {"method": "r²SCAN", "program": "our DFT code", "energy_above_hull_meV_per_atom": 27, "magnetic_order": "ferromagnetic", "kind_of_order_is_decided_in_this_method": false}, "notes_on_the_results": {"notes": ["Within 1.5 eV of the Fermi level the density of states, per eV and atom and averaged over about 0.1 eV, is highest (2.70) at the lower end of that range. Unaveraged, it is under 0.002, as in a gap or a very light band, from about +0.43 to +1.28 eV.", "The remaining notes are on the crystal's structure and ground state.", "The crystal lies 27 meV per atom above another structure of this formula, one built by analogy with a form of ErAg₅F₈, in space group I-42d.", "The magnetic order is undecided, since the lowest states are too close to rank with confidence."]}, "run_times": {"this_property": ["Our DFT code, r²SCAN single point with density of states (14 atoms, 288 k-points, 1,694-point k-mesh for the density of states, spin-polarised): 38 s on 16 vCPUs (AMD EPYC)."]}}